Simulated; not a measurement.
{"material": "Au₃In with Fe on 9 of 18 Au sites", "family": "alloyed compounds of solder joints and wire bonds", "design": {"compound": "Au3In", "pad_additive": "Fe", "pad_percent": 50, "solder_additive": "none", "solder_percent": 30}, "formula": "Au3Fe3In2", "started_from": "a measured structure of the plain compound (Zeitschrift für Metallkunde 50, 442, 1959; Crystallography Open Database 1510500)", "space_group_of_that_start": "Pmmn", "method": "r²SCAN, at 0 K, with the cell and atoms relaxed and without spin–orbit coupling", "check_against_measurements": {"summary": "For plain compounds the change of volume passed its check against diffraction, where differences between two missed by 1.6 percentage points (root mean square, 106 crystals), or 2.1 for those of Fe and Co (19). So did an additive's effect on it in alloys without Fe or Co, missing by 0.8 in 10 series. The heat was compared with calorimetry on 52 crystals, and on 11 additions, whose effects it missed by 3.7 kJ for each mole of atoms, against a bar of 2.5, and the energy above rivals is unchecked.", "properties": {"change of volume": {"bar": "missed, with an error in an additive's effect of 1.01 percentage points in alloys with Fe or Co, the only ones that missed, against a bar of 1 and 1.7 for predicting no change", "least_change_taken_as_resolved": "2.2 percentage points"}, "heat of reaction": {"bar": "missed, with an error in a change of 11 kJ for each mole of atoms, against a bar of 8 and 27 for predicting no change", "least_change_taken_as_resolved": "11.1 kJ/mol of atoms"}}}, "warnings": "The compound is in the lowest of the ordered structures that were tried, which isn't always the one that is known, and it may form only when hot or under pressure. Most measured compounds of Cu, Ni, Fe and Co give out more heat than is calculated, so a positive heat needn't mean that one doesn't form. The rivals are the elements and a list of binary compounds, calculated in the same way, with no solid solutions or ternary compounds. Phonons aren't tested.", "volume_change_on_forming_from_the_solid_elements_percent": -5.57, "heat_of_formation_kJ_per_mole_of_atoms": 2.27, "energy_above_its_rivals_kJ_per_mole_of_atoms": 15.29, "rivals_lowest_mixture_by_shares_of_the_atoms": {"Fe": 0.375, "Au3In2": 0.625}, "largest_move_of_an_atom_on_relaxing_angstrom": 0.46, "largest_strain_of_the_cells_shape_percent": 5.3, "passes_the_test_of_stability": false, "test_of_stability": "On relaxing, no atom moves by over 0.6 Å and the cell's shape strains by at most 12%. The crystal also lies at most 5 kJ for each mole of atoms above its rivals, or, if the compound without additives already lies above its own rivals, at most 5 kJ more than that.", "volume_cubic_angstrom_per_atom": 16.579, "density_g_per_cm3": 12.37, "structure_before_relaxing": {"cell_angstrom": [[6.7591, 0.0, 0.0], [3.0923, 6.5763, 0.0], [0.5744, 1.4037, 8.6772]], "symbols": ["Au", "Au", "Au", "Au", "Au", "Au", "In", "In", "Au", "Fe", "Fe", "Fe", "Au", "Fe", "In", "In", "Fe", "Fe", "Fe", "Au", "Fe", "Fe", "In", "In"], "fractional_positions": [[0.88667, 0.05667, 0.94333], [0.11333, 0.44333, 0.05667], [0.30533, 0.72233, 0.02767], [0.36133, 0.44433, 0.30567], [0.472, 0.389, 0.861], [0.528, 0.111, 0.139], [0.72, 0.39, 0.11], [0.28, 0.11, 0.89], [0.55333, 0.72333, 0.27667], [0.78, 0.11, 0.39], [0.972, 0.389, 0.361], [0.028, 0.111, 0.639], [0.13867, 0.05567, 0.19433], [0.19467, 0.77767, 0.47233], [0.38667, 0.05667, 0.44333], [0.94667, 0.77667, 0.22333], [0.22, 0.39, 0.61], [0.44667, 0.77667, 0.72333], [0.63867, 0.05567, 0.69433], [0.69467, 0.77767, 0.97233], [0.80533, 0.72233, 0.52767], [0.86133, 0.44433, 0.80567], [0.05333, 0.72333, 0.77667], [0.61333, 0.44333, 0.55667]]}, "structure_after_relaxing": {"cell_angstrom": [[6.7756, -0.2285, -0.1458], [2.8716, 6.4804, -0.1787], [0.3389, 1.2412, 8.899]], "symbols": ["Au", "Au", "Au", "Au", "Au", "Au", "In", "In", "Au", "Fe", "Fe", "Fe", "Au", "Fe", "In", "In", "Fe", "Fe", "Fe", "Au", "Fe", "Fe", "In", "In"], "fractional_positions": [[0.88461, 0.08695, 0.92505], [0.10093, 0.43152, 0.03456], [0.30513, 0.74715, 0.04349], [0.31313, 0.45715, 0.3092], [0.48898, 0.4136, 0.8497], [0.52173, 0.10658, 0.13813], [0.71622, 0.38988, 0.1355], [0.29651, 0.10693, 0.8593], [0.55708, 0.7179, 0.30946], [0.81974, 0.06205, 0.42883], [0.96985, 0.38646, 0.41186], [0.01828, 0.11568, 0.62611], [0.11237, 0.07007, 0.22767], [0.17658, 0.77671, 0.4827], [0.39085, 0.06996, 0.45707], [0.92395, 0.77597, 0.2141], [0.19133, 0.41748, 0.60895], [0.46305, 0.77708, 0.6846], [0.67523, 0.02284, 0.68306], [0.69845, 0.75878, 0.93386], [0.81428, 0.71681, 0.54453], [0.88163, 0.44101, 0.76167], [0.08057, 0.73196, 0.78096], [0.59958, 0.41944, 0.5496]]}, "additives_sites": "One ordered arrangement, the lowest that the learned potential PET-MAD found on relaxing candidates. It also gave the starting volume.", "moments_from_a_parallel_start_bohr_magnetons": [0.01, 0.0, -0.0, 0.02, 0.01, -0.0, -0.01, -0.05, 0.0, 2.86, 2.97, 2.88, 0.02, 3.04, -0.05, -0.02, 2.86, 2.97, 2.91, 0.02, 2.93, 3.02, -0.05, -0.06], "unused_percentage": "Where the design's additive is \"none\", nothing is added, and the percentage beside it has no effect.", "run_times": ["search of arrangements with the learned potential PET-MAD (24 atoms): 221 s on 16 vCPUs (Intel Xeon).", "r²SCAN relaxation of the cell, 2 runs (24 atoms): 4,943 to 5,040 s each on 16 vCPUs (AMD EPYC, Intel Xeon).", "r²SCAN relaxation of the cell, 2 runs (24 atoms): 3,706 to 4,374 s each on 60 vCPUs (Intel Xeon)."]}